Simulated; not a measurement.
{"formula": "Sr2BiSbO6", "space_group": "C2/m", "property": "dielectric response", "method": {"name": "r²SCAN perturbation theory, at 0 K", "program": "dft", "known_error": "In our tests of r²SCAN on salts of Pb or Bi, without spin–orbit coupling, the static permittivity was typically 17% from the measured one and up to 68% (12 crystals), and no electronic permittivity under 10 was compared with a measurement."}, "notes": ["The indices and the reflectance, at normal incidence, hold well below the gap and above the vibrations, and the polarisability is by Clausius and Mossotti's relation. A single permittivity is a mean over directions, and the single index and the reflectance follow from the mean electronic permittivity. The principal indices are listed lowest first, and the birefringence is their spread.", "Tensors have x along a and y in the plane of a and b, and a Born tensor is that of the atom at its site's listed position, with a row for each direction of the field. An element's sites are numbered in the structure's order.", "The listed frequencies are harmonic, at Γ and transverse, with each degenerate set given once. Stability away from Γ wasn't calculated.", "The remaining notes are on the crystal's structure and ground state.", "With spin–orbit coupling a gap in r²SCAN is usually too narrow, so it needn't be nearer the real one than the gap without."], "caution": "Some of these results are doubtful; see the notes after them.", "values": {"static_permittivity": 27.8, "electronic_permittivity": 4.61, "ionic_permittivity": 23.2, "refractive_index": 2.15, "principal_refractive_indices": [2.127, 2.135, 2.181], "birefringence": 0.054, "reflectance_below_the_gap": 0.133, "electronic_polarisability_Å3_per_formula_unit": 19.3, "static_permittivity_tensor": [[22.3, 0, 2.9], [0, 39.1, 0], [2.9, 0, 22.1]], "electronic_permittivity_tensor": [[4.56, 0, 0.02], [0, 4.52, 0], [0.02, 0, 4.76]], "born_charges_e": [{"site": "Sr", "mean": 2.51, "tensor": [[2.43, 0, -0.12], [0, 2.51, 0], [-0.07, 0, 2.59]]}, {"site": "Bi", "mean": 4.74, "tensor": [[4.57, 0, -0.34], [0, 4.42, 0], [0.44, 0, 5.22]]}, {"site": "Sb", "mean": 5.58, "tensor": [[5.63, 0, 1.03], [0, 5.7, 0], [-0.93, 0, 5.41]]}, {"site": "O1", "mean": -2.58, "tensor": [[-3.2, 0, -1.08], [0, -1.68, 0], [-0.96, 0, -2.85]]}, {"site": "O2", "mean": -2.54, "tensor": [[-2.17, 0.68, 0.43], [0.65, -2.94, -0.96], [0.64, -0.86, -2.52]]}], "infrared_active_frequencies_cm-1": [85, 123, 138, 142, 150, 179, 216, 238, 297, 311, 318, 338, 503, 518, 543], "permittivity_that_each_adds": [7.72, 0.37, 1.31, 1.75, 3.81, 2.57, 0.47, 0.21, 0.19, 0.7, 1.19, 1.22, 0.55, 0.67, 0.47], "other_optical_frequencies_cm-1": [74, 109, 134, 153, 166, 263, 360, 372, 400, 522, 539, 683], "highest_polar_longitudinal_frequency_cm-1": 672}, "structure": {"cell": {"a": 10.149, "b": 5.91, "c": 5.977, "beta": 124.51}, "sites": [["Sr", "4i", 0.246, 0, 0.7297], ["Bi", "2a", 0, 0, 0], ["Sb", "2d", 0, 0.5, 0.5], ["O", "4i", 0.2732, 0, 0.173], ["O", "8j", 0.0576, 0.2641, 0.3309]], "relaxed_in": "r²SCAN", "starting_structure": "a calculated one from the Alexandria database"}, "ground_state": {"method": "r²SCAN", "program": "dft", "energy_above_hull_meV_per_atom": 18, "magnetic_order": "none"}, "notes_on_the_results": {"notes": ["The k-mesh may be coarse for the vibrations. It wasn't refined further, since a small error in their forces would change the static permittivity by under 4%.", "Of the 23.2 that the ions add to the mean permittivity, 7.72 comes from the vibration at 85 cm⁻¹ (kinetic energy 50% Sr and 41% O), 3.81 from that at 150 cm⁻¹ (35% Sr, 33% O, 18% Sb and 14% Bi) and 2.57 from that at 179 cm⁻¹ (34% Sr, 33% Sb and 27% O). The polar vibrations' mean frequency, weighted by what each adds and taken over inverse squares, is 123 cm⁻¹.", "The lowest optical vibration's kinetic energy is 58% Sr and 42% O, and the highest one's 100% O.", "The structure's symmetry forbids piezoelectricity.", "The remaining notes are on the crystal's structure and ground state.", "Another structure of this formula, one from Alexandria in space group P2_1/c, lies 13 meV per atom below the crystal.", "Without spin–orbit coupling, a wide gap in r²SCAN of an oxide of Bi is typically within about 10% of the measured edge of absorption."]}, "run_times": {"this_property": ["r²SCAN DFPT Γ-point phonons, permittivity and Born charges with their ground state (10 atoms, 4×4×4 k-mesh, further k-points of its own for the field's response): 26 s on 16 vCPUs (Intel Xeon)."]}}